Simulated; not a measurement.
{"formula": "In7GaP8", "space_group": "F-43m", "property": "self-trapping of a carrier as a small polaron", "of": {"carrier": "electron"}, "method": {"name": "r²SCAN+rVV10 supercell at one k-point, searched from several distortions in PBEsol, with the carrier's self-interaction avoided by taking its energy from an orbital of the distorted, neutral cell and its forces from a run with a twentieth of it", "program": "VASP 6.6.1, with our DFT code for the permittivities", "known_error": "In 34 cases in oxides and halides, of which only three were free holes, it agreed with measurement on whether a carrier traps itself."}, "notes": ["A starting distortion around a single atom was calculated for In, and for no other element.", "Only a few of the crystal's bonds and sites were distorted, so a trap elsewhere isn't ruled out."], "caution": "The crystal's structure or ground state is in some doubt; see the notes after the results.", "values": {"trapping_energy_eV": 0.0}, "structure": {"cell": {"a": 11.661}, "sites": [["In", "4a", 0, 0, 0], ["In", "24g", 0.0004, 0.25, 0.25], ["Ga", "4b", 0.5, 0.5, 0.5], ["P", "16e", 0.3804, 0.3804, 0.3804], ["P", "16e", 0.875, 0.875, 0.875]], "relaxed_in": "r²SCAN+rVV10", "starting_structure": "an ordered model of a disordered alloy, made by putting other elements into a structure from the Materials Project or the Crystallography Open Database and relaxing it with the learned potential PET-OMat"}, "ground_state": {"method": "r²SCAN+rVV10", "program": "our DFT code", "energy_above_hull_meV_per_atom": 14, "magnetic_order": "none"}, "notes_on_the_results": {"notes": ["The supercell has 64 atoms, and its images lie 11.7 Å apart. In that cell, at one mean-value k-point, away from Γ, VASP relaxed three starting distortions with PBEsol, in which none bound the electron, and then the likeliest of them with r²SCAN+rVV10. In r²SCAN+rVV10, at that k-point, the undistorted cell's lowest empty orbital is 39% on P, 32% on In and 29% on Ga, counting only what lies within spheres about the atoms, which would miss much of it if it is s-like.", "No self-trapped electron was found. From the likeliest starting structure it spread too far to count as localised in both functionals, even when the forces that it exerts on the atoms were artificially increased. So the trapping energy is given as 0. A large polaron, wider than the cell, isn't ruled out.", "The remaining notes are on the crystal's structure and ground state.", "At its size, the gap in r²SCAN+rVV10 is typically 20 to 40% too narrow, by our tests, and can be under half the real one."]}, "run_times": {"this_property": ["Our DFT code, r²SCAN single point, 2 runs (16 atoms): 5 s (3×3×3 k-mesh) and 8 s (5×5×5 k-mesh) on 4 vCPUs (AMD EPYC).", "Our DFT code, r²SCAN single point with band energies, 2 runs (16 atoms, 3×3×3 k-mesh): 6 s (bands at 2 k-points) and 12 s (bands at 22 k-points) on 4 vCPUs (AMD EPYC).", "Our DFT code, r²SCAN DFPT Γ-point phonons, permittivity and Born charges with their ground state (16 atoms, 4×4×4 k-mesh, 6×6×6 k-mesh for the density and further k-points of its own for the field's response): 83 s on 16 vCPUs (AMD EPYC)."]}}